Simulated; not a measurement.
{"formula": "BaLaIn6", "space_group": "Pmm2", "property": "orbital make-up of the electronic states", "method": {"name": "r²SCAN, with Löwdin's projections of the states", "program": "our DFT code", "known_error": "In our tests on 61 crystals, our DFT code and VASP agreed within 0.05 eV on a centre and 1 point on a share nine times in ten, but another choice of orbitals often changes a share by 10 to 60% of itself, and typically moves a centre by 0.1 eV, or by 0.3 for an early metal's d and 0.7 for a metal's p."}, "notes": ["Our DFT code projects the states on free atoms' orbitals, made orthogonal by Löwdin's method, and our own script averages over energy, so counts and shares are approximate.", "A shell's centre is the mean energy of the middle 80% of its filled states, over all its element's atoms, and its marks are the means around their 10% and 90% points. Its count includes its share of the bonds, so a formally empty shell has one too.", "Energies are from the Fermi level, and states are counted down to −12 eV, or −17 for Ba 5p, La 5d, In 5s and In 5p. A shell may have gaps between its marks, so its centre is a mean and needn't be a level. Weight in a distant band can pull a mark far out, and the centre too.", "Densities of states are of both spins, and are converged to about 5%, except beside narrow peaks and in dips. Those at the Fermi level are averaged over about 0.1 eV, so beside a steep edge they take in its tail.", "The rest of the states lies in shells that aren't named, such as most elements' outer s, or in no orbital, as between the atoms. Most metals' empty p shells aren't projected on, so their neighbours' counts and shares take in part of that weight.", "The empty d shell of Ba is projected on for the shares, and not for the counts.", "The d shells of Ba and La are wide enough to take in part of the neighbours' states, so their weight in the filled states and at the Fermi level can be too high.", "The f shell of La is empty in the free atom, so its count is mixed in from other states, and its weight in the filled states and at the Fermi level depends much on the projection.", "These states are calculated without spin–orbit coupling, which would split Ba 5p and In 5p."], "structure": {"cell": {"a": 5.015, "b": 6.888, "c": 6.805}, "sites": [["Ba", "1a", 0, 0, 0], ["La", "1d", 0.5, 0.5, 0.2222], ["In", "1b", 0, 0.5, 0.8738], ["In", "1c", 0.5, 0, 0.3778], ["In", "2g", 0, 0.2705, 0.4691], ["In", "2h", 0.5, 0.2629, 0.7482]], "relaxed_in": "r²SCAN", "starting_structure": "a calculated one from the Alexandria database"}, "values": {"filled_shells": {"Ba 5p": {"electrons_per_atom": 5.9, "centre_eV": -13.74, "lower_mark_eV": -13.9, "upper_mark_eV": -13.2}, "La 5d": {"electrons_per_atom": 2.2, "centre_eV": -1.84, "lower_mark_eV": -5.5, "upper_mark_eV": -0.3}, "La 4f": {"electrons_per_atom": 0.1, "centre_eV": -1.07, "lower_mark_eV": -3.6, "upper_mark_eV": -0.1}, "In 5s": {"electrons_per_atom": 1.2, "centre_eV": -5.15, "lower_mark_eV": -8.2, "upper_mark_eV": -1.8}, "In 5p": {"electrons_per_atom": 2.0, "centre_eV": -2.72, "lower_mark_eV": -7.3, "upper_mark_eV": -0.5}}, "states_at_the_fermi_level_per_eV_per_atom": 0.41, "mean_states_per_eV_per_atom_in_ranges_from_the_fermi_level": {"−1.5 to 0 eV": 0.56, "−0.3 to 0 eV": 0.45, "0 to 0.3 eV": 0.41, "0 to 1.5 eV": 0.62}, "shares_at_the_fermi_level_percent": {"In 5p": 50, "La 5d": 20, "Ba 5d": 13, "In 5s": 10, "La 4f": 3, "the rest": 3}, "states_at_the_fermi_level_per_eV_per_atom_of_its_element": {"Ba 5d": 0.44, "La 5d": 0.66, "La 4f": 0.11, "In 5s": 0.054, "In 5p": 0.28}}, "ground_state": {"method": "r²SCAN", "program": "our DFT code", "energy_above_hull_meV_per_atom": 87, "magnetic_order": "none"}, "repeats": [{"of": "the analysis of the shells", "report": ["Our own script projected VASP's r²SCAN states of our DFT code's structure on free atoms' orbitals, made orthogonal by Löwdin's method, so counts and shares are approximate.", "Filled states per atom, of the shells that this analysis covers, with their centre, and in brackets their mean energies around the 10% and the 90% mark: Ba 5p, 5.9 electrons at −13.74 eV (−13.87 to −13.18); La 5d, 2.3 electrons at −1.91 eV (−5.70 to −0.31); La 4f, 0.2 electrons at −1.11 eV (−3.71 to −0.14); In 5s, 1.2 electrons at −5.15 eV (−8.26 to −1.73); In 5p, 2.0 electrons at −2.79 eV (−7.70 to −0.54).", "Energies are from the Fermi level, and states are counted down to −12 eV, or −17 for Ba 5p, La 5d, In 5s and In 5p. A shell may have gaps between its marks, and a little weight in a distant band can pull either one far out. The d shell of La is wide enough to take in part of its neighbours' states, so its count can be too high. The f shell of La is empty in the free atom, so what is counted in it is mixed in from other states, and depends much on the projection."]}, {"of": "the analysis of the Fermi level", "report": ["Our own script projected VASP's r²SCAN states of our DFT code's structure on free atoms' orbitals, made orthogonal by Löwdin's method, so counts and shares are approximate.", "States at the Fermi level, per eV and per atom of each element: Ba 5d 0.442, La 5d 0.655, La 4f 0.113, In 5s 0.055 and In 5p 0.273. So the states there are 13% Ba 5d, 20% La 5d, 3% La 4f, 10% In 5s, 49% In 5p and 4% in other orbitals. The d shells of Ba and La are wide enough to take in part of their neighbours' states, so their shares can be too high. The f shell of La is empty in the free atom, so its share depends much on the projection.", "All the states, of both spins, per eV and atom: 0.414 at the Fermi level. Below it they average 0.450 over 0.3 eV and 0.558 over 1.5 eV, and above it 0.409 and 0.621.", "Within 1.5 eV of the Fermi level, and averaged over about 0.1 eV, that density is highest (1.32) at the upper end of that range. It is lowest (0.26) at +0.40 eV."]}], "notes_on_the_results": {"notes": ["Within 1.5 eV of the Fermi level the density of states, per eV and atom and averaged over about 0.1 eV, is highest (1.33) at the upper end of that range. Within 1.5 eV of the Fermi level it is lowest (0.26) at +0.40 eV."]}, "run_times": {"this_property": ["Our DFT code, r²SCAN single point with density of states, 2 runs (8 atoms, 175 k-points, 1,300-point k-mesh for the density of states): 36 to 43 s each on 16 vCPUs (AMD EPYC).", "Of these, the runs added for the analysis of the shells (methods run: r²SCAN) used 9.6 vCPU-minutes.", "Of these, the runs added for the analysis of the Fermi level (methods run: r²SCAN) used 11 vCPU-minutes.", "A calculation may also rest on runs that weren't added for it."]}}